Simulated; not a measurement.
{"step": "CH3CH2I* → CH2CH2I* + H*", "covered_by": "(MeCp)*, 3 in the cell, or 1.9 a nm²", "abbreviations": {"MeCp": "methylcyclopentadienyl, C6H7"}, "face": "Ru(0001)", "about": "Part of a network of reactions for the thermal atomic layer deposition of Ru on itself. The slab was cut from the crystal at rev-vdW-DF2's lattice (a = 2.711, c = 4.276 Å), and is 6.4 Å thick, with its lowest 50% of atoms held. In rev-vdW-DF2's tests of this slab with Cl, CO and an adatom, a finer k-mesh than the energies' moved an energy of adsorption by up to 0.01 eV (0.5%), a wider cell (where the site was the same) by 0.01 eV (0.6%), and more held layers by 0.07 eV (3.3%), where the percentages are of those energies' mean size.", "method": "Plane-wave PAW DFT in our DFT code. rev-vdW-DF2 made the structures and vibrations, from starts that learned potentials proposed, and r²SCAN+rVV10, optB88-vdW and RPBE are single points on those structures. optB88-vdW is close kin to rev-vdW-DF2, so their agreement shows little. RPBE has no dispersion, so it binds large fragments too weakly, to the slab and to each other. A star marks what is adsorbed. Energies are electronic, with no zero-point energy unless they say so. PET-MAD ran with D3 dispersion. The slab is Ru100, with its lowest 50 atoms held, in a cell of 1.59 nm² by 25 Å, with a dipole correction. Its k-mesh is 2×2 shifted for structures and 3×3 shifted for energies, which are extrapolated from a Gaussian smearing of 0.2 eV. Each energy had a search for lower electronic states. rev-vdW-DF2's also tested for a magnet, and the other methods have spin only where it found one. In a bond or a structure the slab's atoms are marked (s) and the layer's (l), and z is from the slab's highest atom under the layer alone. Atoms count as bonded within 1.22 times the sum of their covalent radii plus 0.1 Å, and hollows of different stacking aren't told apart. Wavenumbers are with the slab held still, so by the reduced mass the stretch of a bond to one of its atoms is too low, by up to about half where that atom is much the lighter. The layer is held still too, so the stretch of a heavy atom's bond to one of its light atoms can be several times too low. The layer's copies are spectators, and whatever the equation names is added to them. Every structure has that same count, which stay whole on the slab but are arranged anew, and its energy is taken against the layer alone, as its own search arranged it, which needn't be the lowest way. What is added can squeeze the spectators into the rest of a small cell, which can cost more than on a wide face at this coverage. Only a metal atom that is added, bare or in a complex, may bond to spectators, and not if one of its ligands is their like. Any other bond to one counts as another species, and so as another step. Whether such a layer would form, or last at a process's temperature, isn't tested here. Each reactant and product is at its lowest found, in a cell of its own with the whole layer.", "the_layer_alone_in_rev-vdW-DF2": {"copies_by_their_bonds": {"C to 1 Ru (×5)": 2, "C to 1 Ru (×4); C to 2 Ru": 1}}, "search": "The learned potential PET-MAD began 18 scans and 40 guesses with the bonds half made, tried tops in 112 further arrangements of the spectators, and refined the lowest. DFT tried 4 of its lowest paths, and a lower one may exist. Moves between sites, of the spectators too, are taken to be faster than the step.", "known_errors": ["Against 15 barriers of small molecules on Ru, Rh, Ir and NiAl, derived from measurements (three are those of functionals that match molecular beams, one of them RPBE), the mean absolute error was 0.41 eV (46% of the mean size) in rev-vdW-DF2, 0.50 (55%) in r²SCAN+rVV10, 0.35 (39%) in optB88-vdW and 0.16 (18%) in RPBE. On average rev-vdW-DF2 put the 7 from the gas 0.56 eV (77%) too low, the 5 splittings on the surface 0.29 eV (31%) too low and the 3 recombinations 0.28 eV (22%) too high. In rev-vdW-DF2, 29 differences between them of over 0.2 eV (0.87 on average) were 58% off, and 86% had the right sign. So rev-vdW-DF2 missed our pass mark (0.2 eV and 25%, with differences under 50% off and 85% right in sign). RPBE met it. Trends between faces are barely tested. No measured case had a halogen, a precursor or a large ligand, or was on Mo or a silicide.", "That check is of clean faces. Among spectators only two values were checked, water's binding among O on Ru and CO's barrier to burning among O on Rh (with 0.44 of a layer, against the measured 0.5), and the mean absolute error was 0.18 eV (20% of the mean size) in rev-vdW-DF2, 0.33 (37%) in r²SCAN+rVV10, 0.18 (21%) in optB88-vdW and 0.27 (30%) in RPBE. These are too few for a pass.", "A lower arrangement may exist. A fragment that is no step's reactant has seldom had such a start.", "Of 161 random states and tops on covered faces, a search twice as long from another seed found one lower by over 0.1 eV for 29 (18%), by 1.12 eV at most, and only a higher one for 25. It found one for 1 of the 2 that had none.", "In 14 random cases with no spin in the narrower cells, VASP's r²SCAN+rVV10 gave the saddles' heights over their two ends within 0.008 eV of this program's on average (1.0% of their mean size), and 0.04 eV at worst."], "outcome": "The top is a saddle that was converged on DFT's forces, with a negative curvature along its mode. DFT relaxations from its two sides gave the structures before and after it. Those could stop at 0.05 eV/Å, so either may be a shelf and no true minimum. The saddle's mode hardly changes the reacting C–H distance, so it's mainly another motion, such as a turn, a slide or an approach to the slab.", "top_above_the_reactants_eV": {"covered": {"rev-vdW-DF2": 0.06, "r²SCAN+rVV10": 0.07, "optB88-vdW": 0.05, "RPBE": 0.16, "range": "0.11 eV, of values near zero (0.02 eV without RPBE)"}, "clean": {"rev-vdW-DF2": 0.1, "r²SCAN+rVV10": 0.13, "optB88-vdW": 0.11, "RPBE": 0.17}}, "top_above_the_free_molecule_eV": {"covered": {"rev-vdW-DF2": -1.14, "r²SCAN+rVV10": -1.31, "optB88-vdW": -1.17, "RPBE": 0.02, "range": "1.33 eV, 146% of their mean size (0.17 eV without RPBE)", "signs": "too near zero to tell"}, "clean": {"rev-vdW-DF2": -1.33, "r²SCAN+rVV10": -1.51, "optB88-vdW": -1.28, "RPBE": -0.28}}, "top_above_the_products_eV": {"covered": {"rev-vdW-DF2": -0.01, "r²SCAN+rVV10": 0.05, "optB88-vdW": -0.07, "RPBE": -0.29, "range": "0.34 eV, 324% of their mean size (0.12 eV without RPBE)"}}, "reaction_energy_eV": {"covered": {"rev-vdW-DF2": 0.07, "r²SCAN+rVV10": 0.02, "optB88-vdW": 0.12, "RPBE": 0.46, "range": "0.44 eV, 263% of their mean size (0.10 eV without RPBE)", "signs": "too near zero to tell"}}, "rise_of_the_top_from_the_clean_face_eV": {"rev-vdW-DF2": 0.18, "r²SCAN+rVV10": 0.2, "optB88-vdW": 0.12, "RPBE": 0.3, "range": "0.18 eV, 90% of their mean size (0.08 eV without RPBE)", "signs": "agree"}, "rates": {"about": "By transition-state theory, at kT/h over the highest in free energy of the top and the two sides, with no tunnelling, diffusion or count of equivalent paths. Where two fragments meet, a constant is per site, and is to be multiplied by both coverages. The adsorbate's atoms vibrate harmonically on a rigid slab, with imaginary modes and those under 50 cm⁻¹ raised to that, which understates the entropy of what is loosely bound. They leave out the layer's own vibrations and the entropy of its arrangements.", "°C": [200, 300, 400], "forward": {"rev-vdW-DF2_zero_point_change_to_the_top_eV": -0.08, "rev-vdW-DF2_prefactor_over_the_top_at_300_°C_per_s": "4.5e+12", "log10_rate_constant_per_s": {"rev-vdW-DF2": [12.9, 12.8, 12.8], "r²SCAN+rVV10": [12.8, 12.8, 12.8], "optB88-vdW": [12.3, 12.3, 12.4], "RPBE": [8.8, 9.4, 9.8], "range": [4.1, 3.4, 3.0], "range_without_RPBE": [0.6, 0.5, 0.4]}}, "backward": {"rev-vdW-DF2_zero_point_change_to_the_top_eV": 0.07, "rev-vdW-DF2_prefactor_over_the_top_at_300_°C_per_s": "5.4e+13", "log10_rate_constant_per_s": {"rev-vdW-DF2": [12.9, 13.1, 13.1], "r²SCAN+rVV10": [12.3, 12.6, 12.8], "optB88-vdW": [13.0, 13.1, 13.1], "RPBE": [13.0, 13.1, 13.1], "range": [0.7, 0.5, 0.3], "range_without_RPBE": [0.7, 0.5, 0.3]}}, "from_the_gas": {"about": "Of an ideal gas that is trapped at every collision, and then either leaves or takes this step, on 15 sites a nm². It assumes a free way to where the path begins, which may be a ready hole in the layer, so the real chance may be orders of magnitude lower.", "collisions_per_site_and_s_at_10_Pa": [6500.0, 5900.0, 5400.0], "log10_chance_per_collision_if_the_way_in_is_free": {"rev-vdW-DF2": [0.0, 0.0, 0.0], "r²SCAN+rVV10": [0.0, 0.0, 0.0], "optB88-vdW": [0.0, 0.0, 0.0], "RPBE": [-6.3, -5.8, -5.4], "range": [6.3, 5.8, 5.4], "range_without_RPBE": [0.0, 0.0, 0.0]}}}, "in_rev-vdW-DF2": {"apart": {"CH3CH2I*": "I to 2 Ru", "CH2CH2I*": "C to 1 Ru; I to 1 Ru", "H*": "H to 3 Ru"}, "along_the_path": {"before": {"eV_against_the_top_on_the_structures_mesh": -0.05, "parting_C1–H4_Å": 1.11, "bonded": "I to 3 Ru"}, "top": {"eV_against_the_top_on_the_structures_mesh": 0.0, "parting_C1–H4_Å": 1.15, "bonded": "I to 3 Ru"}, "after": {"eV_against_the_top_on_the_structures_mesh": -1.03, "parting_C1–H4_Å": 3.23, "bonded": "H to 3 Ru; I to 3 Ru"}}, "at_the_top": {"bonds_to_the_slab_Å": {"I8–Ru(s)": [2.7, 2.77, 2.91]}, "own_bonds_Å": {"C1–H2": 1.1, "C1–H3": 1.1, "C1–H4": 1.15, "C1–C5": 1.47, "C5–H6": 1.09, "C5–H7": 1.09, "C5–I8": 2.55}, "bader_charge_e": -0.11, "bader_charges_e": {"C1": 0.01, "H2": 0.01, "H3": 0.01, "H4": -0.0, "C5": -0.12, "H6": 0.02, "H7": 0.02, "I8": -0.06}, "work_function_eV": {"the_layer_alone": 3.84, "with_it": 3.61}, "wavenumbers_cm-1": "75i 47 61 69 78 107 119 174 269 606 815 849 959 1064 1147 1267 1336 1396 1427 2314 2949 3025 3029 3113", "to_the_nearest_spectators_Å": ["I8–H(l) 2.92", "I8–H(l) 3.27", "I8–H(l) 3.39"], "structure_Å": "C1 0.00 0.00 3.19; H2 0.14 -1.07 3.41; H3 0.94 0.55 3.37; H4 -0.13 0.00 2.05; C5 -1.16 0.58 3.88; H6 -1.96 -0.10 4.19; H7 -1.00 1.43 4.55; I8 -2.57 1.88 2.19; Ru(s) -2.75 0.32 -0.09; Ru(s) -4.13 2.68 -0.13; Ru(s) -1.41 2.67 -0.12; H(l) -5.43 1.37 2.50; H(l) -4.07 4.77 2.50; H(l) -0.40 4.46 2.54"}}, "notes": ["Some of the clean face's values are from a cell of another width.", "On the clean face, the saddle's mode hardly changes the reacting C–H distance, so it's mainly another motion, such as a turn, a slide or an approach to the slab.", "Past the top further bonds part, to give C2H4* + H* + I*, so the path doesn't end at the equation's products.", "Where a top lies below the reactants or the products, the barrier is only the rise to the higher of those."], "doubts": ["The barrier to getting through the layer from the gas has no estimate here, and may be what limits this step.", "Some of these results are doubtful; see the notes after them."], "notes_on_the_results": {"doubts": ["In rev-vdW-DF2 3 of 4 starts of CH2CH2I* didn't stay as they were. The lowest of those became C2H4* + I*, 1.93 eV below the given state, which may be short-lived."]}, "run_times": ["a search for a fragment's layers with the learned potential PET-MAD (217 atoms): 6,153 s on 16 vCPUs (AMD EPYC).", "anneals by molecular dynamics, and relaxations with a learned potential, and not DFT (139 atoms): 61 s on one shared H100.", "relaxations with a learned potential, and not DFT (139 atoms): 2 s on one shared H100.", "rev-vdW-DF2 relaxation of a slab in our DFT code, 4 runs (139 atoms): 289 to 749 s each on 16 vCPUs (AMD EPYC).", "rev-vdW-DF2 single point on a slab in our DFT code, with a search for lower electronic states, 3 runs (139 to 147 atoms): 61 to 1,467 s each on 16 vCPUs (AMD EPYC, Intel Xeon).", "a search for a fragment's poses with the learned potential PET-MAD (108 atoms): 499 s on 16 vCPUs (AMD EPYC).", "a search for a step's saddles with the learned potential PET-MAD, 2 runs (108 to 147 atoms): 1,918 to 3,526 s each on 16 vCPUs (AMD EPYC).", "a search for a fragment's poses among spectators with the learned potential PET-MAD (147 atoms): 538 s on 16 vCPUs (AMD EPYC).", "rev-vdW-DF2 search for a saddle and its ends in our DFT code, with the learned potential PET-MAD choosing the steps (147 atoms): 13,314 s on 16 vCPUs (Intel Xeon).", "r²SCAN+rVV10 single point on a slab in our DFT code, with a search for lower electronic states, 2 runs (139 to 147 atoms): 630 to 1,233 s each on 16 vCPUs (AMD EPYC, Intel Xeon).", "optB88-vdW single point on a slab in our DFT code, with a search for lower electronic states, 2 runs (139 to 147 atoms): 117 to 389 s each on 16 vCPUs (AMD EPYC, Intel Xeon).", "RPBE single point on a slab in our DFT code, with a search for lower electronic states, 2 runs (139 to 147 atoms): 131 to 322 s each on 16 vCPUs (AMD EPYC, Intel Xeon).", "rev-vdW-DF2 force constants of an adsorbate by finite differences in our DFT code, 2 runs (147 atoms): 815 to 1,896 s each on 16 vCPUs (AMD EPYC, Intel Xeon)."]}